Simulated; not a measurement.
{"formula": "Ga1.5Y0.5O3", "space_group": "C2/m", "property": "random alloy", "of": {"alloy": "(Ga1-xYx)2O3", "x": 0.25}, "method": {"name": "r²SCAN on a special quasirandom cell of 120 atoms, at 0 K and without the entropy of mixing; the gap is HSE06's without spin–orbit coupling, self-consistent on one k-point, plus what a dense mesh adds in the end members, and with degenerate band edges averaged", "program": "The DFT code, and icet 4.0 for the arrangement"}, "notes": ["The distances are means over each shared site's 4 or 6 nearest atoms in the structure that is given, and leave out any bond that the cell has formed since.", "Y is spread evenly over 2 kinds of site, though real atoms may prefer one.", "The formation energy is relative to hcp Y (ferromagnetic in r²SCAN, unlike the real metal; the moments lower it by about 40 meV per atom), α-Ga and O₂ molecules.", "Our list of phases has no other structure of this formula, so none was compared.", "Coordinates of k are in the reciprocal axes of the conventional cell."], "caution": "Some of these results are doubtful; see the notes after them.", "structure": {"cell": {"a": 12.485, "b": 3.183, "c": 6.077, "beta": 105.02}, "sites": [[{"Ga": 0.75, "Y": 0.25}, "4i", 0.0943, 0, 0.2902], [{"Ga": 0.75, "Y": 0.25}, "4i", 0.343, 0, 0.1933], ["O", "4i", 0.1641, 0, 0.6057], ["O", "4i", 0.1739, 0, 0.0617], ["O", "4i", 0.493, 0, 0.7542]], "relaxed_in": "r²SCAN", "starting_structure": "one between the relaxed Ga2O3 and Y2O3, both begun in the structure of Ga2O3, which is a measured one from the Crystallography Open Database"}, "values": {"band_gap_eV": 4.19, "band_gap_with_spin_orbit_eV": 4.19, "gap_type": null, "bowing_at_this_x_eV": null, "end_members_gaps_in_this_structure_eV": {"Ga2O3": 4.18}, "mixing_energy_meV_per_atom": 76.4, "interaction_parameter_eV_per_shared_site": 1.018, "formation_energy_eV_per_atom": -2.443, "density_g_per_cm3": 5.61, "volume_Å3_per_atom": 11.66, "volume_above_vegards_law_percent": 3.5, "mean_lengths_of_the_given_structures_bonds_Å": {"Ga–O": 1.97, "Y–O": 2.23}}, "ground_state": {"method": "r²SCAN", "program": "dft", "energy_above_hull_meV_per_atom": 133}, "notes_on_the_results": {"notes": ["The cell didn't keep the structure that is given, since its atoms lie 0.33 Å (rms) from their sites, so its values are those of a distorted form.", "The valence top has only 27% of its weight near k = (1, 0.1, −0.5), unlike an end member's, so the gap counts as neither direct nor indirect. It may be narrower in a larger cell.", "The bowing has no value, since the end members' structures differ too much. Taken as they stand, the gaps would give 2.84 eV.", "That figure is of the gap from near k = (1, 0.1, −0.5) to Γ, which is 4.18 eV in Ga2O3 and 6.36 in Y2O3.", "In the form that it relaxes to, Y2O3 has a gap of 5.75 eV.", "Y2O3 relaxes far from this structure, into space group P-3m1, and the mixing energy and Vegard's law are taken from that form.", "Among measured and predicted phases the hull is of Y3Ga5O12 (Ia-3d) and Ga2O3 (C2/m), and lies 57 meV per atom below those end members.", "The structure is the supercell's average, in Ga2O3's symmetry, and the atoms lie up to 0.69 Å from its sites. A learned potential took the relaxation's first steps, and DFT finished it."], "on_the_method": {"known_error": "In our tests on crystals other than halides to which it gave 4 to 6 eV, HSE06 missed 14 measured band gaps by 0.4 eV on average, nearly always too narrow, and 28 edges of absorption by as much, either way."}}, "run_times": {"this_property": ["r²SCAN single point, 8 runs: from 5 s (5 atoms, 700 k-points) to 21 s (10 atoms, 96 k-points, spin-polarised) on 4 vCPUs, summing to 82 s.", "r²SCAN relaxation, 5 runs (10 atoms): from 6 s (48 k-points, 2 steps) to 25 s (96 k-points, 6 steps) on 4 vCPUs, summing to 68 s.", "r²SCAN relaxation (120 atoms, 2×2×2 k-mesh, 5 steps): 98 s on 16 vCPUs (AMD EPYC).", "r²SCAN single point with band energies, 7 runs: from 5 s (5 atoms, 196 k-points, bands at 16 k-points) to 35 s (10 atoms, 96 k-points, bands at 179 k-points) on 4 vCPUs, summing to 88 s.", "r²SCAN single point with band energies (120 atoms, 1 k-point, bands at 6 k-points): 50 s on 16 vCPUs (AMD EPYC).", "The learned potential PET-MAD, first guess at the structure, which DFT may not use (10 atoms): 17 s on 4 vCPUs (AMD EPYC).", "The learned potential PET-MAD, relaxations of the shaken end members, with the choice of their supercell (120 atoms): 60 s on 4 vCPUs (AMD EPYC).", "HSE06 single point with band energies, 4 runs (10 atoms, bands at 5 k-points): from 10 s (45 k-points) to 24 s (12 k-points) on 16 vCPUs (AMD EPYC), summing to 64 s.", "icet and the learned potential PET-MAD, search for a special quasirandom structure, and its relaxation to start DFT from (120 atoms): 2.8 min on 4 vCPUs (AMD EPYC).", "r²SCAN+SOC single point with band energies, 2 runs (10 atoms, 12 k-points, bands at 5 k-points): 8 to 12 s each on 4 vCPUs (AMD EPYC).", "HSE06 single point with unfolded bands (120 atoms, 1 k-point, bands at 4 k-points): 29 min on 16 vCPUs (AMD EPYC).", "Together these used 9.2 vCPU-hours.", "Its runs, timed or not, include those on its pure end members."]}}